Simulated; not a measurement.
{"formula": "CuSbSe2", "space_group": "Cm", "property": "band gap", "method": {"name": "HSE06, without phonons or spin–orbit coupling, but for the values that name the coupling", "program": "dft", "known_error": "In our tests on 80 compounds of Cu or Ag, HSE06 missed the measured gap by 0.35 eV on average, and was usually too narrow."}, "notes": ["HSE06's band edges were sought on its k-mesh, at points where the ground state's bands lie at or near their edges, and where its own levels pointed to a narrower gap. So a place that symmetry doesn't fix is usually taken from those bands, and is only rough.", "The change that spin–orbit coupling makes to the gap is from HSE06 made self-consistent with it.", "Coordinates of k are in the reciprocal axes of the conventional cell.", "The remaining notes are on the crystal's structure and ground state.", "r²SCAN+rVV10 puts Cu's and Ag's filled d levels too high, so such a compound's gap is typically 0.6 to 1.1 eV too narrow, and can close."], "caution": "The crystal's structure or ground state is in some doubt; see the notes after the results.", "values": {"band_gap_eV": 0.14, "gap_type": "indirect", "valence_top_at": "zone-boundary point k = (1, 0, 0)", "conduction_bottom_at": "near k = (0, 0.52, 0)", "least_direct_gap_eV": 0.94, "least_direct_gap_at": "zone-boundary point k = (1, 0, −0.5)", "band_gap_with_spin_orbit_eV": 0.06, "least_direct_gap_with_spin_orbit_eV": 0.87}, "measured": ["Measured on CuSbSe2 (phase not stated): band gap 1.1 eV (approximate).", "Measured on CuSbSe2 (phase not stated): band gap 1.1 eV (direct, p-type)."], "structure": {"cell": {"a": 11.366, "b": 3.888, "c": 4.77, "beta": 92.75}, "sites": [["Cu", "2a", 0, 0, 0], ["Sb", "2a", 0.3499, 0, 0.6521], ["Se", "2a", 0.5712, 0, 0.7744], ["Se", "2a", 0.8318, 0, 0.2611]], "relaxed_in": "r²SCAN+rVV10", "starting_structure": "a calculated one from the Alexandria database"}, "ground_state": {"method": "r²SCAN+rVV10", "program": "dft", "energy_above_hull_meV_per_atom": 115, "band_gap_eV": 0.0, "band_gap_with_spin_orbit_eV": 0.0, "magnetic_order": "none"}, "notes_on_the_results": {"notes": ["The remaining notes are on the crystal's structure and ground state.", "The crystal lies 115 meV per atom above another structure of this formula, one from the Materials Project in space group Pnma."]}, "run_times": {"this_property": ["HSE06 single point with band energies, 2 runs (4 atoms, 144 k-points): 19 s (bands at 5 k-points) and 20 s (bands at 9 k-points) on 16 vCPUs (AMD EPYC).", "HSE06 single point (4 atoms, 144 k-points): 15 s on 16 vCPUs (AMD EPYC).", "HSE06+SOC single point with band energies, 4 runs (4 atoms, 144 k-points): from 95 s (bands at 2 k-points) to 2.1 min (bands at 10 k-points) on 16 vCPUs, summing to 7.9 min.", "Together these used 2.3 vCPU-hours."]}}